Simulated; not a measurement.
{"formula": "LaNiRhGa2", "space_group": "P4/nmm", "property": "electric field gradients and quadrupole couplings", "method": {"name": "r²SCAN", "program": "our DFT code", "known_error": "In our tests on 74 crystals, 83 quadrupole couplings of various elements lay typically 10% from the measured ones, and within 25% four times in five, though small ones can be far off."}, "notes": ["The gradients are for atoms at rest. Vzz is the tensor's principal value of largest size. A coupling is the size of eQVzz/h, for the isotope's tabulated quadrupole moment Q (Stone, IAEA, INDC(NDS)-0833, 2021). A site's number counts its element's sites in the structure's order.", "The gradient at Ni is less sure than the known error says. In our repeats of gradients over 0.3 × 10²¹ V/m² that passed our other checks, our DFT code's and VASP's sizes differed by over a quarter at 17 of 48 sites of Ni and 12 of 44 of Ir, against 4% of all others."], "caution": "Some of these results are doubtful; see the notes after them.", "structure": {"origin_choice": 2, "cell": {"a": 4.283, "c": 9.916}, "sites": [["La", "2c", 0.25, 0.25, 0.2381], ["Ni", "2a", 0.75, 0.25, 0], ["Rh", "2c", 0.25, 0.25, 0.6344], ["Ga", "2b", 0.75, 0.25, 0.5], ["Ga", "2c", 0.25, 0.25, 0.8909]], "relaxed_in": "r²SCAN", "starting_structure": "a calculated one from the Open Quantum Materials Database"}, "values": {"sites": {"La": {"Vzz_1e21_V_per_m2": 2.42, "asymmetry": 0.0, "isotope": "139La", "quadrupole_coupling_size_MHz": 12.1, "highest_NQR_line_MHz": 2.58}, "Ni": {"Vzz_1e21_V_per_m2": 3.3, "asymmetry": 0.0, "isotope": "61Ni", "quadrupole_coupling_size_MHz": 12.9, "highest_NQR_line_MHz": 6.46}, "Rh": {"Vzz_1e21_V_per_m2": -4.71, "asymmetry": 0.0}, "Ga1": {"Vzz_1e21_V_per_m2": -1.76, "asymmetry": 0.0, "Vzz_axis": "along c", "isotope": "69Ga", "quadrupole_coupling_size_MHz": 7.26, "highest_NQR_line_MHz": 3.63}, "Ga2": {"Vzz_1e21_V_per_m2": -1.67, "asymmetry": 0.0, "Vzz_axis": "along c (towards a neighbouring Rh)", "isotope": "69Ga", "quadrupole_coupling_size_MHz": 6.91, "highest_NQR_line_MHz": 3.45}}}, "ground_state": {"method": "r²SCAN", "program": "our DFT code", "energy_above_hull_meV_per_atom": 42, "magnetic_order": "none"}, "notes_on_the_results": {"notes": ["By Löwdin's projections, Ga1's p orbital along the axis of Vzz holds 0.73 electrons, and the two across it 0.67 each on average; Ga2's p orbital along the axis of Vzz holds 0.84 electrons, and the two across it 0.82 each on average. These counts move charge from anions to cations, so they compare only between sites with like neighbours, and to about 0.03 electron. In our tests an imbalance of under 0.2 electron followed the gradient poorly.", "At La, Ni and Rh, a coarser mesh of k-points may change the gradient by up to a quarter, or by 0.04 × 10²¹ V/m² where it is small.", "The remaining notes are on the crystal's structure and ground state.", "The crystal lies 42 meV per atom above another structure of this formula, one from OQMD in space group P4/nmm too but with its atoms arranged differently."]}, "run_times": {"this_property": ["Our DFT code, r²SCAN single point with electric field gradients (10 atoms, 2,250 k-points): 28 s on 16 vCPUs (Intel Xeon).", "Our DFT code, r²SCAN single point with electric field gradients (10 atoms, 1,024 k-points): 70 s on 4 vCPUs (Intel Xeon).", "Our DFT code, r²SCAN single point (10 atoms, 486 k-points): 44 s on 4 vCPUs (Intel Xeon).", "Together these used 15 vCPU-minutes."]}}